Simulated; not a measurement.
{"material": "amorphous SiO₂/largely crystalline HfO₂ with an oxide layer of 75% Sr and 25% B", "family": "dipole layers between amorphous silica and largely crystalline hafnia", "design": {"dopant": "B", "codopant": "Sr", "share": 75}, "added_cations_1e14_per_cm2": {"B": 1.81, "Sr": 5.44}, "method": "Learned potentials made this structure. NEP89 quenched the two films, and PET-MAD relaxed them, and then, with every mass set to 25 u, melted the middle of the stack at 5000 K, held it at 3200 K for 4.5 ps, cooled it to 1400 K in 9 ps and then to 100 K, and relaxed it. r²SCAN at 500 eV (PAW, Γ point, dipole correction) then relaxed it for up to 12 steps, towards 0.12 eV/Å. Atoms tagged 0 stayed where the potentials put them, and those tagged 2 moved as one body. The undoped stacks' and crystalline oxides' values were calculated beforehand in the DFT code, with the same PAW files. A threshold shift is the vacuum step of a blank, which is the same stack with a layer of HfO₂, less this stack's.", "check_against_measurements": "This method missed its check: for six elements, differences between mean shifts were 0.32 V off, where 0.25 was allowed and predicting no change gives 0.44. That supports a large change's direction, and not its size. The other quantities are unchecked. No measured shift was compared for B. Measured with Sr alone, in other stacks: the most negative of five caps of unknown dose (Kirsch et al., Applied Physics Letters, 2008), whose shifts were 0.25 to 0.6 V in size (Sivasubramani et al., VLSI Symposium 2007).", "limits": "There is no silicon channel, gate metal or fixed charge, and the layer was put at the interface by hand. The potentials have no explicit long-range electrostatics. PET-MAD's energies favour large dipoles more than r²SCAN's do, so it probably exaggerates differences between layers. The slab's free faces can set its gap. The melt's height is fixed by an assumed volume for each oxide, which the added thickness mostly repeats.", "note": "This is one small glass. Its step scatters from glass to glass by 0.6 to 1.2 V, depending on the layer, so only the mean of many is a prediction. A state's shares are as the DFT code divides it among the atoms, and another division would give other shares.", "zero_of_the_shifts": "The blank only adds HfO₂ to HfO₂, which should shift nothing, yet its vacuum step lies 0.26 ± 0.05 V from that of the stack with no layer, for an unknown cause. So the zero of these shifts is unsure by about that much, and those from the blank were mostly more negative than the measured ones.", "threshold_shift_of_all_cells_V": {"mean": -0.932, "standard_error": 0.089, "cells": 127, "mean_from_the_stack_with_no_layer": -0.661}, "r2SCAN": {"vacuum_step_hafnia_less_silica_eV": 0.089, "slab_gap_eV": 3.91, "highest_filled_state_shares": {"O": 0.94, "Si": 0.0, "Hf": 0.03, "Sr": 0.03, "B": 0.0}, "lowest_empty_state_shares": {"O": 0.66, "Si": 0.19, "Hf": 0.07, "Sr": 0.07, "B": 0.01}, "threshold_shift_V": -1.93, "largest_force_left_eV_per_angstrom": 0.034, "dopants": {"B": {"effective_coordination_number": 2.92, "oxygen_bond_angstrom": 1.374, "share_of_its_oxygens_on_Si": 0.5, "share_of_its_oxygens_on_Hf": 0.5}, "Sr": {"effective_coordination_number": 5.32, "oxygen_bond_angstrom": 2.506, "share_of_its_oxygens_on_Si": 0.32, "share_of_its_oxygens_on_Hf": 0.68}}, "Si_O_Si_bridges": 45, "oxygens_on_one_Si": 6, "O_O_bonds": 0}, "structure_from_the_learned_potentials": {"cell_angstrom": [10.5, 10.5, 29.0], "elements": "O Si O Si O O Si Si O Si O Si O O O O Si O O O O Si Si O O O Si O O O O O Si O O O O Si O O O O Si O O Si Si Si O O O Si O O Si O O O O O O Si Si O O O O O Si Si Si Si O Hf O O Hf O O O Hf Hf O O O Hf O Hf O Hf O O Hf O O O O Hf O O O O O Hf Hf O O Hf Hf O O Hf Hf O Hf O O Hf O O O O O O O O Hf O Hf O Hf O O O O O O Hf O O O Hf Hf Hf Sr Sr O O Sr Sr B B O Sr O O O O O Sr O", "tags": "00111000011111000101011110011001010101110110101111110011011000000000001111222222211212111121222212111111212122222222212111122221112212121111211111111111111111111", "positions_angstrom": [[10.264, 2.8, 5.394], [2.263, 7.018, 6.939], [4.893, 6.046, 12.123], [7.302, 9.552, 11.896], [4.297, 7.75, 10.297], [3.798, 2.827, 8.184], [10.419, 5.594, 7.434], [8.931, 3.667, 5.903], [3.517, 6.931, 5.936], [5.564, 6.996, 10.966], [5.668, 1.923, 9.719], [4.292, 2.778, 9.692], [7.312, 3.187, 11.981], [4.661, 10.322, 10.809], [2.628, 7.058, 8.519], [5.298, 7.05, 7.76], [6.586, 6.3, 8.352], [0.514, 0.036, 13.769], [7.691, 7.498, 8.417], [9.188, 6.615, 10.722], [1.378, 5.684, 6.756], [0.3, 0.951, 12.49], [4.6, 10.372, 12.463], [8.965, 2.426, 9.806], [0.606, 0.109, 11.092], [4.754, 1.205, 6.242], [3.985, 2.627, 6.579], [7.234, 10.352, 10.463], [1.376, 2.166, 12.57], [5.816, 10.239, 8.213], [1.142, 0.468, 6.025], [3.869, 9.211, 13.265], [9.658, 3.0, 8.464], [3.877, 1.287, 12.938], [2.437, 2.69, 6.031], [3.26, 3.911, 12.593], [10.167, 6.987, 8.211], [9.173, 5.571, 11.989], [4.461, 4.265, 10.291], [6.208, 10.315, 12.898], [7.506, 3.908, 5.117], [1.611, 8.369, 10.518], [5.837, 0.302, 9.761], [3.308, 9.922, 7.335], [9.709, 4.134, 11.523], [5.055, 7.336, 6.172], [0.6, 9.533, 9.898], [9.086, 7.476, 9.312], [6.333, 6.014, 9.921], [9.334, 1.619, 12.315], [9.596, 8.933, 9.789], [3.752, 5.024, 11.545], [1.452, 8.335, 6.431], [1.031, 9.946, 8.431], [2.766, 7.298, 10.077], [3.108, 2.142, 10.601], [5.306, 8.948, 5.949], [2.531, 5.951, 10.969], [6.534, 8.073, 11.634], [5.923, 6.235, 5.307], [10.247, 4.506, 8.617], [1.723, 9.815, 7.009], [6.281, 4.722, 5.878], [6.855, 5.044, 7.367], [4.933, 3.802, 5.95], [8.547, 2.899, 7.286], [9.44, 5.187, 6.213], [0.447, 2.175, 7.879], [0.943, 2.064, 6.31], [4.836, 10.209, 6.907], [2.916, 2.364, 12.197], [8.778, 2.812, 11.381], [7.826, 2.511, 20.044], [0.572, 8.836, 18.044], [0.648, 6.371, 23.82], [0.643, 8.813, 23.881], [9.397, 2.425, 23.458], [2.394, 6.42, 21.861], [4.143, 6.37, 23.818], [2.395, 1.173, 21.877], [2.394, 7.666, 23.45], [4.551, 2.42, 17.294], [6.131, 0.815, 18.0], [9.394, 9.145, 22.068], [4.007, 7.461, 19.243], [5.896, 2.425, 23.459], [7.247, 6.269, 15.514], [6.102, 1.398, 19.868], [0.837, 5.043, 15.239], [2.468, 6.29, 19.684], [5.891, 6.424, 21.86], [5.521, 3.121, 19.057], [0.647, 5.008, 22.343], [2.394, 3.891, 22.062], [7.645, 8.813, 23.883], [0.645, 3.57, 23.877], [7.651, 10.454, 20.228], [9.394, 7.669, 23.451], [3.99, 3.993, 16.218], [0.569, 0.286, 20.199], [0.818, 7.645, 19.643], [4.41, 6.606, 15.624], [6.612, 3.188, 16.633], [9.593, 6.233, 19.644], [4.145, 10.259, 22.359], [9.196, 4.964, 18.153], [9.397, 6.421, 21.864], [7.596, 3.753, 18.439], [7.646, 10.261, 22.361], [5.896, 3.895, 22.064], [7.646, 1.128, 23.836], [2.395, 2.423, 23.459], [0.645, 10.26, 22.36], [9.398, 3.891, 22.06], [7.648, 5.007, 22.34], [0.648, 1.126, 23.836], [4.143, 8.811, 23.879], [9.223, 0.977, 19.563], [4.146, 1.125, 23.835], [6.642, 7.888, 18.925], [4.273, 0.203, 20.161], [9.117, 2.301, 17.944], [2.714, 2.336, 18.422], [5.896, 9.149, 22.072], [7.648, 3.57, 23.874], [5.895, 1.177, 21.877], [5.894, 7.667, 23.45], [6.876, 8.904, 16.28], [7.541, 7.32, 17.205], [9.658, 10.239, 17.937], [4.144, 5.007, 22.342], [2.394, 9.146, 22.068], [7.642, 5.362, 20.166], [9.396, 1.172, 21.878], [2.105, 5.694, 17.799], [7.643, 6.372, 23.814], [4.149, 0.826, 16.275], [2.447, 0.833, 19.631], [0.654, 5.089, 20.176], [1.59, 8.129, 16.379], [4.144, 3.568, 23.875], [5.783, 4.877, 15.755], [2.477, 6.355, 15.948], [5.702, 6.322, 19.673], [2.53, 10.219, 15.106], [0.321, 8.364, 12.79], [10.158, 6.002, 13.217], [9.391, 7.518, 17.979], [4.803, 9.325, 17.885], [5.961, 7.899, 14.21], [7.01, 4.25, 12.855], [0.744, 5.822, 14.13], [2.259, 9.972, 18.222], [7.826, 0.682, 16.347], [4.062, 5.143, 20.272], [6.313, 5.536, 17.839], [8.618, 9.207, 12.654], [7.673, 5.462, 12.583], [1.761, 6.723, 13.966], [0.697, 3.735, 17.459], [6.171, 4.157, 13.879]]}, "structure_after_r2SCAN": {"cell_angstrom": [10.5, 10.5, 29.0], "elements": "O Si O Si O O Si Si O Si O Si O O O O Si O O O O Si Si O O O Si O O O O O Si O O O O Si O O O O Si O O Si Si Si O O O Si O O Si O O O O O O Si Si O O O O O Si Si Si Si O Hf O O Hf O O O Hf Hf O O O Hf O Hf O Hf O O Hf O O O O Hf O O O O O Hf Hf O O Hf Hf O O Hf Hf O Hf O O Hf O O O O O O O O Hf O Hf O Hf O O O O O O Hf O O O Hf Hf Hf Sr Sr O O Sr Sr B B O Sr O O O O O Sr O", "tags": "00111000011111000101011110011001010101110110101111110011011000000000001111222222211212111121222212111111212122222222212111122221112212121111211111111111111111111", "positions_angstrom": [[10.264, 2.8, 5.394], [2.263, 7.018, 6.939], [4.86, 6.059, 12.106], [7.277, 9.534, 11.893], [4.287, 7.748, 10.284], [3.798, 2.827, 8.184], [10.419, 5.594, 7.434], [8.931, 3.667, 5.903], [3.517, 6.931, 5.936], [5.55, 6.984, 10.943], [5.647, 1.918, 9.712], [4.273, 2.774, 9.7], [7.304, 3.058, 11.836], [4.644, 10.308, 10.79], [2.628, 7.058, 8.519], [5.298, 7.05, 7.76], [6.586, 6.3, 8.352], [0.5, -0.031, 13.761], [7.691, 7.498, 8.417], [9.156, 6.58, 10.676], [1.378, 5.684, 6.756], [0.319, 0.907, 12.499], [4.56, 10.352, 12.45], [9.011, 2.333, 9.773], [0.62, 0.104, 11.082], [4.754, 1.205, 6.242], [3.985, 2.627, 6.579], [7.22, 10.36, 10.473], [1.386, 2.121, 12.6], [5.816, 10.239, 8.213], [1.142, 0.468, 6.025], [3.772, 9.181, 13.176], [9.658, 3.0, 8.464], [3.921, 1.301, 12.89], [2.437, 2.69, 6.031], [3.222, 3.909, 12.583], [10.167, 6.987, 8.211], [9.111, 5.503, 11.912], [4.455, 4.257, 10.299], [6.163, 10.247, 12.899], [7.506, 3.908, 5.117], [1.592, 8.348, 10.515], [5.823, 0.302, 9.766], [3.308, 9.922, 7.335], [9.696, 4.08, 11.454], [5.055, 7.336, 6.172], [0.599, 9.525, 9.9], [9.083, 7.478, 9.305], [6.314, 5.994, 9.904], [9.36, 1.588, 12.321], [9.593, 8.928, 9.788], [3.727, 5.017, 11.544], [1.452, 8.335, 6.431], [1.031, 9.946, 8.431], [2.756, 7.29, 10.079], [3.07, 2.151, 10.588], [5.306, 8.948, 5.949], [2.516, 5.929, 10.932], [6.547, 8.05, 11.581], [5.923, 6.235, 5.307], [10.247, 4.506, 8.617], [1.723, 9.815, 7.009], [6.281, 4.722, 5.878], [6.855, 5.044, 7.367], [4.933, 3.802, 5.95], [8.547, 2.899, 7.286], [9.44, 5.187, 6.213], [0.447, 2.175, 7.879], [0.943, 2.064, 6.31], [4.836, 10.209, 6.907], [2.914, 2.353, 12.198], [8.803, 2.731, 11.336], [7.825, 2.209, 19.741], [0.534, 8.574, 17.856], [0.631, 5.998, 23.496], [0.626, 8.44, 23.558], [9.38, 2.052, 23.135], [2.377, 6.048, 21.537], [4.126, 5.997, 23.494], [2.378, 0.8, 21.553], [2.377, 7.294, 23.126], [4.562, 2.176, 16.988], [6.121, 0.578, 17.706], [9.377, 8.772, 21.744], [3.981, 7.127, 18.932], [5.88, 2.052, 23.135], [7.19, 6.066, 15.231], [6.09, 1.134, 19.574], [0.809, 4.776, 14.979], [2.453, 5.954, 19.392], [5.874, 6.052, 21.536], [5.526, 2.866, 18.758], [0.63, 4.635, 22.019], [2.378, 3.518, 21.738], [7.629, 8.44, 23.559], [0.628, 3.197, 23.554], [7.627, 10.142, 19.891], [9.378, 7.296, 23.128], [3.938, 3.778, 15.948], [0.554, -0.132, 19.832], [0.811, 7.313, 19.396], [4.369, 6.427, 15.47], [6.572, 2.955, 16.31], [9.593, 5.905, 19.351], [4.128, 9.887, 22.035], [9.166, 4.7, 17.812], [9.381, 6.048, 21.54], [7.589, 3.461, 18.137], [7.629, 9.888, 22.038], [5.88, 3.523, 21.74], [7.629, 0.755, 23.512], [2.378, 2.05, 23.136], [0.628, 9.887, 22.036], [9.382, 3.518, 21.736], [7.631, 4.634, 22.017], [0.631, 0.753, 23.512], [4.126, 8.438, 23.556], [9.19, 0.664, 19.251], [4.129, 0.752, 23.511], [6.632, 7.567, 18.678], [4.259, -0.102, 19.824], [9.07, 2.014, 17.62], [2.714, 2.016, 18.104], [5.879, 8.776, 21.748], [7.632, 3.197, 23.55], [5.879, 0.804, 21.553], [5.877, 7.294, 23.126], [6.882, 8.652, 16.086], [7.547, 7.04, 16.964], [9.631, 9.964, 17.611], [4.128, 4.634, 22.019], [2.377, 8.773, 21.744], [7.629, 5.008, 19.845], [9.379, 0.799, 21.554], [2.05, 5.349, 17.528], [7.626, 6.0, 23.49], [4.238, 0.589, 15.944], [2.439, 0.52, 19.311], [0.628, 4.724, 19.854], [1.477, 7.806, 16.17], [4.127, 3.195, 23.552], [5.728, 4.68, 15.524], [2.445, 6.075, 15.735], [5.677, 5.984, 19.382], [2.441, 9.981, 15.159], [0.293, 8.279, 12.826], [10.05, 5.942, 13.158], [9.386, 7.256, 17.742], [4.85, 9.027, 17.67], [5.851, 7.769, 14.102], [6.935, 4.127, 12.665], [0.713, 5.627, 13.935], [2.278, 9.693, 17.854], [7.767, 0.446, 16.01], [4.042, 4.798, 19.95], [6.308, 5.262, 17.542], [8.606, 9.21, 12.638], [7.589, 5.346, 12.415], [1.762, 6.482, 13.736], [0.641, 3.424, 17.152], [6.025, 4.008, 13.614]]}, "run_times": ["melt and quench of 2 cells with the learned potential PET-MAD, 64 runs (161 atoms): 2,542 to 6,473 s each on 4 vCPUs (AMD EPYC, Intel Xeon).", "r²SCAN relaxation, 127 runs (161 atoms): 115 to 875 s each on 16 vCPUs (AMD EPYC, Intel Xeon).", "HSE06 single point, 4 runs (161 atoms): 391 to 465 s each on 16 vCPUs (AMD EPYC)."]}